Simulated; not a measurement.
{"formula": "Ce3CoAlS7", "space_group": "P6_3", "property": "lattice thermal conductivity", "of": {"temperature_K": 300}, "method": {"name": "the phonons' Boltzmann equation by relaxation times, with three-phonon and isotope scattering but none by electrons or spins, and wave-like tunnelling between branches, on forces from r²SCAN", "program": "The DFT code and phono3py 4.13, with our own scripts for the force constants", "known_error": "In our tests near 300 K, some in PBEsol, crystals that were too anharmonic for this method or had imaginary modes came out at 0.3 to 4 times the measured value."}, "notes": ["The crystal is taken as perfectly ordered, and any mixing of its elements on one kind of site, as in a solid solution, would usually lower the conductivity, and greatly if their masses differ widely.", "The supercells' electrons are smeared by 0.2 eV, which weakens any anomaly that comes from the Fermi surface.", "The remaining notes are on the crystal's structure and ground state.", "r²SCAN leaves the 4f electron of trivalent Ce at the Fermi level, which can make an insulator a metal. A partly filled 4f shell has several states in r²SCAN, and a calculation can end in one that is up to 0.1 eV per atom above the lowest.", "Without a U, r²SCAN can turn an insulating sulfide or selenide with moments into a metal, as r²SCAN did GaV₄S₈ in our tests, though most such metals had no gap in HSE06 either.", "r²SCAN can give a metal moments that are too large, or that the real one lacks, and can choose the wrong order."], "caution": "Some of these results are doubtful; see the notes after them.", "values": {"conductivity_W_per_m_K": null}, "structure": {"cell": {"a": 9.958, "c": 6.104}, "sites": [["Ce", "6c", 0.1437, 0.3712, 0], ["Co", "2a", 0, 0, 0.3126], ["Al", "2b", "1/3", "2/3", 0.4259], ["S", "2b", "1/3", "2/3", 0.7898], ["S", "6c", 0.0928, 0.2307, 0.5744], ["S", "6c", 0.0967, 0.5756, 0.2786]], "relaxed_in": "r²SCAN", "starting_structure": "a calculated one from the Open Quantum Materials Database"}, "ground_state": {"method": "r²SCAN", "program": "dft", "energy_above_hull_meV_per_atom": 0, "magnetic_order": "ferromagnetic", "kind_of_order_is_decided_in_this_method": false}, "notes_on_the_results": {"notes": ["The conductivity isn't settled, since the fitted force constants give imaginary phonons, among them one of 80i cm⁻¹ at Γ, moving the atoms mostly along c, with 95% of its kinetic energy on Co. That may be the fit's error or a real instability.", "With the imaginary modes simply left out, phono3py gives 1.5 W/(m K) at 300 K, as a mean over directions, with principal values from 1.0 to 2.3. That is by relaxation times and tunnelling, and without four-phonon scattering. It may be far off, and counts as no value. In our test in DFT, five real crystals with modes of up to 110i cm⁻¹ came out at 0.3 to 1.9 times their measured conductivities.", "The forces are those of the ferromagnetic state that was calculated, at 0 K. Heat that the spins carry is left out, and so is their scattering of phonons. That scattering would lower the lattice's part, above all where the spins are disordered. In r²SCAN the crystal has no gap, or one of under 0.1 eV. Heat that electrons carry, which is most of a good metal's, is left out, and so is their scattering of phonons. In our test, InAs, InSb and black phosphorus, whose calculated gaps are under 0.1 eV, came within 13% of their measured conductivities. Cu, TiC and θ-TaN came within 15% of the lattice's part in published calculations that have that scattering, but W was 4 times as high. Al was about 2 to 3.5 times as high as published even without it. TiN, HfN, TaC and NbC, which were checked for their high values, were 4 to 9 times as high as published lattice parts.", "Its stability wasn't tested further by a spectrum from frozen waves.", "The remaining notes are on the crystal's structure and ground state.", "The magnetic order is undecided, since the lowest states are too close to rank with confidence."]}, "run_times": {"this_property": ["Drawing of randomly displaced supercells: 2 s on 4 vCPUs (AMD EPYC).", "r²SCAN single point, 62 runs (spin-polarised): from 5.0 min (72 atoms, 16 k-points) to 37 min (120 atoms, 24 k-points) on 16 vCPUs, summing to 15 h.", "phono3py, harmonic phonons, after a fit of force constants to given forces (24 atoms, 225 q-points): 2.1 min on 16 vCPUs (AMD EPYC).", "phono3py, phonon Boltzmann transport by relaxation times with three-phonon scattering, after a fit of force constants to given forces (24 atoms, 225 q-points): 3.0 min on 16 vCPUs (AMD EPYC).", "Together these used 244 vCPU-hours."]}}